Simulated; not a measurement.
{"formula": "MgMn2Ge4O12", "space_group": "C2", "property": "Bader charges", "method": {"name": "r²SCAN+U (U = 1.7 eV on Mn), with Bader's analysis of the density", "program": "our DFT code", "known_error": "In our tests on over 100 crystals, our DFT code's and VASP's mean charges of an element differed by 0.01 e in the median, and by about 0.3 e at most, in perchlorates, where our DFT code's match a calculation with all the electrons."}, "notes": ["Sites are numbered by element in the order of the structure's list, and are given only where an element's atoms differ by 0.05 e or more.", "A Bader charge is not an oxidation state: in a salt it's usually smaller, and in an alloy it also counts how the atoms share the space.", "Our own script averages the atoms' charges, and gives any maximum of the density on a bond between two like atoms of a non-metal or metalloid to those atoms.", "The remaining notes are on the crystal's structure and ground state.", "In our tests on oxides, the gap in r²SCAN with a U missed measured ones by 0.5 eV on average, and was about as often too wide as too narrow.", "r²SCAN+U can choose the wrong magnetic order, or give one to a crystal that really has none."], "caution": "The crystal's structure or ground state is in some doubt; see the notes after the results.", "structure": {"cell": {"a": 9.841, "b": 8.628, "c": 5.644, "beta": 108.42}, "sites": [["Mg", "2a", 0, -0.0014, 0], ["Mn", "2a", 0, 0.3647, 0], ["Mn", "2b", 0, 0.1934, 0.5], ["Ge", "4c", 0.1993, 0.6846, 0.9763], ["Ge", "4c", 0.2041, 0.8681, 0.4884], ["O", "4c", 0.1106, 0.3543, 0.4105], ["O", "4c", 0.112, 0.185, 0.9217], ["O", "4c", 0.121, 0.0473, 0.4079], ["O", "4c", 0.1259, 0.7736, 0.6866], ["O", "4c", 0.1332, 0.8041, 0.1703], ["O", "4c", 0.1492, 0.4954, 0.9884]], "relaxed_in": "r²SCAN+U (U = 1.7 eV on Mn)", "starting_structure": "a calculated one from the Materials Project"}, "values": {"mean_charges_e": {"Mg": 1.78, "Mn": 1.9, "Ge": 2.51, "O": -1.3}, "charges_of_unlike_sites_e": {"O1": -1.24, "O2": -1.35, "O3": -1.32, "O4": -1.28, "O5": -1.36, "O6": -1.25}, "mean_basin_volumes_Å3": {"Mg": 5.2, "Mn": 8.1, "Ge": 7.6, "O": 14.6}}, "ground_state": {"method": "r²SCAN+U", "program": "our DFT code", "energy_above_hull_meV_per_atom": 65, "magnetic_order": "ferromagnetic", "kind_of_order_is_decided_in_this_method": false}, "notes_on_the_results": {"notes": ["The remaining notes are on the crystal's structure and ground state.", "The magnetic order is undecided, since the lowest states are too close to rank with confidence.", "The gap depends on the order: in r²SCAN+U and on the same k-points, another state, with opposed spins and no net moment, has a gap that is 0.07 eV wider."]}, "run_times": {"this_property": ["Our DFT code, r²SCAN+U single point with Bader charges (19 atoms, 240 k-points, spin-polarised): 65 s on 16 vCPUs (AMD EPYC)."]}}